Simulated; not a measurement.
{"formula": "TlBiTe2", "space_group": "R-3m", "property": "Seebeck coefficient against doping and temperature", "of": {"carriers": "holes"}, "method": {"name": "Boltzmann equation at a constant relaxation time, on r²SCAN's bands with spin–orbit coupling and without rVV10", "program": "The DFT code and BoltzTraP2 26.3.1", "known_error": "In our tests on six undoped semimetals at 300 K, it had the wrong sign in four, and missed the measured coefficients by 9 to 177 μV/K. In later tests with the DFT code on ScAs and WSi₂, whose bands overlap by over 1 eV, it had the right signs, and missed their small coefficients by up to 7 μV/K. In our tests on 18 doped crystals with gaps under 1 eV in r²SCAN, it missed 76 measured coefficients by 24 μV/K in the median, and nine in ten by under 100."}, "notes": ["BoltzTraP2 interpolated the bands from 438 k-points that symmetry leaves distinct, and misses further points near the edges by about 1 meV.", "The undoped values hang on the gap, and the coefficient above all on the assumption that electrons and holes have the same relaxation time.", "Each mass is that of one parabolic band with as many holes and the same conductivity or Seebeck coefficient. Those are of the holes alone, and count the undoped crystal's own among them.", "The values without an axis are for grains of all orientations side by side.", "While one sign of carrier conducts, the coefficient depends on how the relaxation time changes with energy, and not on its length. The second set of values has scattering in proportion to the density of states, which in doped crystals missed measurements by more, nearly always falling short, and sometimes had the wrong sign.", "Doping only moves the Fermi level in the static crystal's bands, which is crude at 10²¹ per cm³. Phonon drag and polarons are left out, and whether the crystal can be so doped or so heated isn't calculated.", "The remaining notes are on the crystal's structure and ground state.", "Without spin–orbit coupling, the gap in r²SCAN+rVV10 of a compound of Pb, Bi or Po can be far wider than the real one, as it is in PbTe and Bi₂Te₃.", "With spin–orbit coupling a gap in r²SCAN+rVV10 is usually too narrow, so it needn't be nearer the real one than the gap without."], "caution": "Some of these results are doubtful; see the notes after them.", "structure": {"cell": {"a": 4.522, "c": 23.504}, "sites": [["Tl", "3a", 0, 0, 0], ["Bi", "3b", 0, 0, 0.5], ["Te", "6c", 0, 0, 0.242]], "relaxed_in": "r²SCAN+rVV10", "starting_structure": "a calculated one from the Materials Project"}, "values": {"net_doping_per_cm3": [1e+18, 1e+19, 1e+20, 1e+21], "seebeck_coefficient_microvolt_per_K": {"300 K": [95, 173, 80, 42], "600 K": [10, 91, 150, 80], "900 K": [-3, 25, 163, 113]}, "seebeck_coefficient_with_scattering_by_density_of_states_microvolt_per_K": {"300 K": [47, 95, 7, -1], "600 K": [-10, 24, 39, 1], "900 K": [-21, -13, 34, 9]}, "seebeck_coefficient_by_axis_microvolt_per_K": {"a": {"300 K": [98, 174, 81, 36], "600 K": [18, 98, 150, 71], "900 K": [2, 30, 162, 105]}, "c": {"300 K": [87, 171, 76, 59], "600 K": [-11, 73, 150, 101], "900 K": [-17, 12, 168, 133]}}, "conductivity_over_relaxation_time_1e18_per_ohm_m_s": {"300 K": [0.72, 2.2, 15, 81], "600 K": [3.4, 3.7, 13, 78], "900 K": [8.1, 8.1, 13, 73]}, "conductivity_over_relaxation_time_by_axis_1e18_per_ohm_m_s": {"a": {"300 K": [0.82, 2.5, 17, 89], "600 K": [3.8, 4.1, 15, 85], "900 K": [9.0, 9.0, 15, 79]}, "c": {"300 K": [0.54, 1.7, 11, 65], "600 K": [2.7, 2.8, 9.3, 65], "900 K": [6.4, 6.4, 9.7, 62]}}, "undoped_seebeck_coefficient_microvolt_per_K": {"300 K": 26, "600 K": 0, "900 K": -6}, "undoped_seebeck_coefficient_with_scattering_by_density_of_states_microvolt_per_K": {"300 K": 4, "600 K": -14, "900 K": -22}, "undoped_seebeck_coefficient_by_axis_microvolt_per_K": {"a": {"300 K": 30, "600 K": 8, "900 K": -1}, "c": {"300 K": 14, "600 K": -21, "900 K": -20}}, "undoped_conductivity_over_relaxation_time_1e18_per_ohm_m_s": {"300 K": 0.67, "600 K": 3.4, "900 K": 8.1}, "undoped_conductivity_over_relaxation_time_by_axis_1e18_per_ohm_m_s": {"a": {"300 K": 0.76, "600 K": 3.8, "900 K": 9.0}, "c": {"300 K": 0.5, "600 K": 2.7, "900 K": 6.4}}, "undoped_carriers_of_each_sign_per_cm3": {"300 K": 1.5e+18, "600 K": 1e+19, "900 K": 3.2e+19}, "fermi_level_below_the_valence_band_top_eV": {"300 K": [-0.02, 0.03, 0.15, 0.38], "600 K": [-0.03, -0.01, 0.11, 0.36], "900 K": [-0.04, -0.03, 0.07, 0.33]}, "conductivity_mass_in_electron_masses": {"300 K": [0.12, 0.13, 0.19, 0.35], "600 K": [0.18, 0.18, 0.22, 0.36], "900 K": [0.24, 0.24, 0.26, 0.39]}, "seebeck_mass_in_electron_masses": {"300 K": [0.37, 0.39, 0.6, 1.4], "600 K": [0.54, 0.55, 0.7, 1.4], "900 K": [0.77, 0.78, 0.86, 1.4]}, "highest_power_factor_over_relaxation_time_1e10_W_per_m_K2_s": {"300 K": 14, "600 K": 50, "900 K": 93}, "doping_at_that_power_factor_per_cm3": {"300 K": 1e+21, "600 K": 1e+21, "900 K": 1e+21}, "seebeck_coefficient_at_that_power_factor_microvolt_per_K": {"300 K": 42, "600 K": 80, "900 K": 113}, "with_a_coefficient_of_at_least_100_microvolt_per_K": {"highest_power_factor_over_relaxation_time_1e10_W_per_m_K2_s": {"300 K": 8.7, "600 K": 40}, "doping_at_that_power_factor_per_cm3": {"300 K": 5e+19, "600 K": 4e+20}, "seebeck_coefficient_at_that_power_factor_microvolt_per_K": {"300 K": 100, "600 K": 101}}, "gap_of_these_bands_eV": 0.05}, "ground_state": {"method": "r²SCAN+rVV10", "program": "dft", "energy_above_hull_meV_per_atom": 0, "magnetic_order": "none"}, "notes_on_the_results": {"notes": ["The undoped crystal's own electrons and holes change the coefficient by 10 μV/K or more up to 10¹⁹ per cm³ at 300 K, up to 10¹⁹ at 600 K and up to 10²⁰ at 900 K, and the second set's often at heavier doping and lower temperature too. Those values, of which some even have their sign reversed, hang on the gap, and on giving electrons and holes the same relaxation time. r²SCAN usually makes a gap too narrow. HSE06 gives these bands a gap of 0.05 eV.", "The bands have a gap of 0.05 eV, against a gap of 0.58 eV without spin–orbit coupling. A narrow gap or an overlap can change much with the method, and these results with it.", "Within 0.3 eV of their top, the valence bands have maxima at a point near k = (0.13, 0, 1.13) (6 valleys), at Γ (one valley, 0.19 eV lower) and at the zone-boundary point k = (0, 0.5, 1) (3 valleys, 0.26 eV lower). Here k is in the reciprocal axes of the conventional cell. Valleys with a barrier of under 15 meV between them count as one.", "The highest power factor is sought among the dopings of 10¹⁷ to 10²¹ per cm³ that give the coefficient the carriers' own sign, and leave the Fermi level within 0.5 eV of the gap. At 300, 600 and 900 K it is still rising at one of those limits. At 300 and 600 K its coefficient is under 100 μV/K in size, so the carriers' own conduction of heat would leave a poor thermoelectric."]}, "run_times": {"this_property": ["r²SCAN single point, 2 runs (4 atoms): 7 s (64 k-points) and 10 s (256 k-points) on 4 vCPUs (AMD EPYC).", "r²SCAN single point with band energies, 3 runs (4 atoms, 196 k-points): from 5 s (bands at 11 k-points) to 15 s (bands at 98 k-points) on 4 vCPUs (AMD EPYC), summing to 27 s.", "r²SCAN+SOC single point with band energies (4 atoms, 196 k-points, bands at 35 k-points): 15 s on 4 vCPUs (AMD EPYC).", "r²SCAN+SOC single point with band energies, 3 runs (4 atoms, 196 k-points): from 13 s (bands at 124 k-points) to 15 s (bands at 186 k-points) on 16 vCPUs (AMD EPYC), summing to 42 s.", "BoltzTraP2, band interpolation and Boltzmann transport (4 atoms, 5 bands, 438 irreducible k-points): 20 s on 4 vCPUs (AMD EPYC).", "BoltzTraP2, band interpolation and search for valleys (4 atoms, 5 bands, 438 irreducible k-points): 17 s on 4 vCPUs (AMD EPYC).", "Together these used 18 vCPU-minutes."]}}